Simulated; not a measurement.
{"formula": "Ba7Nb(BO3)6", "space_group": "R-3", "property": "relaxed structure and formation energy", "method": {"name": "r²SCAN", "program": "dft", "known_error": "On oxides and halides in our tests, it missed measured formation enthalpies by 0.07 eV per atom and volumes by 1% on average. Its competing phases and elements may have used any of our builds. Put on one zero, their energies agreed within 0.13 meV per atom in nine of ten, but about one magnetic run in fifty ended in another state."}, "notes": ["A learned potential took the relaxation's first steps, and DFT finished it. No distortion of lower symmetry was looked for, except any that an order of spins or orbitals brings, so the crystal may be unstable against one.", "The hull is built from a list of measured and predicted phases of these elements, in the same method. Most of those were relaxed by a learned potential and then loosely by DFT, which in a few left the potential's cell as it was.", "In our tests the cohesive energies of 22 transition metals missed by 0.4 eV per atom on average, and a compound carries its elements' errors in proportion.", "A label such as Ba1 counts that element's sites, in the structure's order.", "The formation energy is relative to bcc Ba, bcc Nb, α-rhombohedral B and O₂ molecules.", "Our list of phases has no other structure of this formula, so none was compared.", "r²SCAN can choose the wrong magnetic order, or give one to a crystal that really has none."], "caution": "Some of these results are doubtful; see the notes after them.", "values": {"formation_energy_eV_per_atom": -2.991, "energy_above_hull_meV_per_atom": 9, "cohesive_energy_eV_per_atom": 6.4, "band_gap_eV": 0.87, "gap_is_direct": true, "least_direct_gap_eV": 0.87, "density_g_per_cm3": 4.89, "volume_Å3_per_atom": 14.94, "magnetic_order": "ferromagnetic", "kind_of_order_is_decided_in_this_method": false, "net_moment_μB_per_formula_unit": 1.0, "dimensions_of_bonding": 3, "is_polar": false, "nearest_neighbours_Å": {"B–O": 1.37, "Nb–O": 2.07, "Ba–O": 2.62}, "neighbours": {"Ba1": "6 O at 2.66 Å [BaO₆ octahedron, angles 86 to 94°]", "Ba2": "9 O at 2.62 to 3.15 Å", "Nb": "6 O at 2.07 Å [NbO₆ octahedron, angles 84 to 96°]", "B": "3 O (2 at 1.37 and 1 at 1.42 Å)", "O1": "1 B at 1.37 Å and 4 Ba at 2.79 to 3.15 Å", "O2": "1 B at 1.42 Å, 1 Nb at 2.07 Å (B–O–Nb 140°) and 3 Ba (1 at 2.83, 1 at 2.91 and 1 at 3.12 Å)", "O3": "1 B at 1.37 Å and 3 Ba (1 at 2.62, 1 at 2.66 and 1 at 2.68 Å)"}, "shortest_distances_of_other_pairs_Å": {"Ba–B": 3.14, "Ba–Nb": 3.67}, "lowest_mixture_of_other_formulas": [{"formula": "Ba3(BO3)2", "space_group": "C2/c", "share_of_atoms": 0.512, "formation_energy_eV_per_atom": -3.026, "structure_is_from": "our own calculations"}, {"formula": "BaB2O4", "space_group": "P2_1/c", "share_of_atoms": 0.321, "formation_energy_eV_per_atom": -2.903, "structure_is_from": "our own calculations"}, {"formula": "Ba7Nb6O21", "space_group": "R-3m", "share_of_atoms": 0.162, "formation_energy_eV_per_atom": -3.184, "structure_is_by_analogy": true}, {"formula": "NbB", "space_group": "Cmcm", "share_of_atoms": 0.005, "formation_energy_eV_per_atom": -0.851, "structure_is_from": "the Materials Project"}], "energy_above_that_mixture_meV_per_atom": 9}, "structure": {"cell": {"a": 13.136, "c": 9.599}, "sites": [["Ba", "3a", 0, 0, 0], ["Ba", "18f", 0.0384, 0.4677, 0.3057], ["Nb", "3b", 0, 0, 0.5], ["B", "18f", 0.0582, 0.1936, 0.2513], ["O", "18f", -0.0043, 0.7468, 0.7949], ["O", "18f", 0.0377, 0.1502, 0.3899], ["O", "18f", 0.0417, 0.8656, 0.1717]], "relaxed_in": "r²SCAN", "before_relaxation": {"source": "a guess, made by putting other elements into another crystal's structure, and relaxing or resizing it with learned potentials", "space_group": "R-3", "cell": {"a": 13.18, "c": 9.598}, "sites": [["Ba", "3a", 0, 0, 0], ["Ba", "18f", 0.0386, 0.4637, 0.3092], ["Nb", "3b", 0, 0, 0.5], ["B", "18f", 0.0541, 0.191, 0.2487], ["O", "18f", 0.0023, 0.7506, 0.7919], ["O", "18f", 0.0322, 0.1403, 0.3845], ["O", "18f", 0.0464, 0.8675, 0.1681]]}}, "notes_on_the_results": {"notes": ["Through its 6 O, Ba1 shares corners with 12 Ba (Ba–O–Ba 109 to 131°) and 6 B. Through its 9 O, Ba2 shares faces with 2 Ba and 1 Nb, edges with 5 Ba and 3 B, and corners with 6 Ba and 3 B. Through its 6 O, Nb shares faces with 6 Ba, and corners with 6 B. Through its 3 O, B shares edges with 3 Ba, and corners with 4 Ba and 1 Nb.", "The BaB₂O₄ in the mixture lies 8 meV per atom below a measured form, which is in space group R3c (COD 2015570).", "The relaxed crystal is itself among the listed phases, one built by analogy with a form of Ba₇SnB₆O₁₈.", "The magnetic order is undecided, since the lowest states are too close to rank with confidence. The spins lie 8.2 Å or more apart and hardly couple, so they would be paramagnetic at all but the lowest temperatures.", "The band gap is direct, at the zone-boundary point k = (0.5, 0.5, 0). Both edges of the gap belong to the majority spin. The valence bands are as high at a point near k = (0, 0, 0.67), to within 0.01 eV. Here k is in the reciprocal axes of the conventional cell.", "Without a U, the gap in r²SCAN of a compound with moments on an open d shell can be several times too narrow."]}, "run_times": {"relaxation_and_ground_state": ["The learned potential PET-MAD, first guess at the structure, which DFT may not use (32 atoms): 16 s on 4 vCPUs (AMD EPYC).", "r²SCAN single point (32 atoms, 3×3×3 k-mesh, spin-polarised): 16 s on 16 vCPUs (AMD EPYC).", "r²SCAN relaxation (32 atoms, 54 k-points, spin-polarised, 10 steps): 2.9 min on 16 vCPUs (AMD EPYC).", "r²SCAN single point, 9 runs: from 10 s (32 atoms, 54 k-points, light settings) to 93 s (64 atoms, 64 k-points, spin-polarised) on 16 vCPUs (AMD EPYC), summing to 4.3 min.", "r²SCAN single point with band energies, 2 runs (32 atoms, 128 k-points, spin-polarised): 31 s (bands at 32 k-points) and 37 s (bands at 46 k-points) on 16 vCPUs (AMD EPYC).", "r²SCAN single point (32 atoms, 128 k-points, spin-polarised): 20 s on 16 vCPUs (AMD EPYC).", "Together these used 2.4 vCPU-hours."]}}